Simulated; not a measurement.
{"formula": "K2LaNpTe4", "space_group": "P2/m", "property": "electric field gradients and quadrupole couplings", "method": {"name": "r²SCAN+rVV10", "program": "dft", "known_error": "In our tests on 74 crystals, none a known magnet or with a U, 83 quadrupole couplings lay typically 10% from the measured ones, but small ones can be far off, and in four salts with nearly degenerate d orbitals Fe's Mössbauer splittings were mostly 1.6 to 3 times too large."}, "notes": ["The gradients are for atoms at rest. Vzz is the tensor's principal value of largest size. A coupling is the size of eQVzz/h, for the isotope's tabulated quadrupole moment Q (Stone, IAEA, INDC(NDS)-0833, 2021). A site's number counts its element's sites in the structure's order.", "Spin–orbit coupling is left out, which can move the gradients at and beside Np and Te. In our tests it moved some heavy elements' by next to nothing, and Bi's in Bi₂Se₃ by over half.", "The gradients are those of the magnetic state, whose order, uneven filling of the orbitals or slight distortion can give a site a gradient or an asymmetry that the structure's symmetry forbids. Where it makes a site's atoms differ, the largest is given. An NQR line leaves out the hyperfine field of that order, which would split it.", "The remaining notes are on the crystal's structure and ground state.", "A partly filled 5f shell has several states in r²SCAN, and a calculation can end in one that is up to 0.1 eV per atom above the lowest, with another gap and another ranking of the magnetic orders.", "The ground state's moments on neptunium are the spins alone, without the orbital moments that spin–orbit coupling brings. The real moments on neptunium, and their order, may be quite different, or they may vanish.", "Spin–orbit coupling, which is left out, splits the 5f bands of neptunium, and may change the band gap markedly.", "With moments on an open 5f shell, the gap in r²SCAN+rVV10 was typically one to two thirds of HSE06's in our tests, both without spin–orbit coupling, which may narrow them.", "r²SCAN+rVV10 can choose the wrong magnetic order, or give one to a crystal that really has none."], "caution": "Some of these results are doubtful; see the notes after them.", "values": {"sites": {"K1": {"Vzz_1e21_V_per_m2": -0.63, "asymmetry": 0.1, "isotope": "39K", "quadrupole_coupling_size_MHz": 0.915, "highest_NQR_line_MHz": 0.458}, "K2": {"Vzz_1e21_V_per_m2": -0.67, "asymmetry": 0.11, "isotope": "39K", "quadrupole_coupling_size_MHz": 0.974, "highest_NQR_line_MHz": 0.488}, "La": {"Vzz_1e21_V_per_m2": 1.75, "asymmetry": 0.23, "Vzz_axis": "at 62° to its shortest bond (to Te)", "isotope": "139La", "quadrupole_coupling_size_MHz": 8.73, "highest_NQR_line_MHz": 1.86}, "Np": {"Vzz_1e21_V_per_m2": null}, "Te1": {"Vzz_1e21_V_per_m2": 1.82, "asymmetry": 0.47}, "Te2": {"Vzz_1e21_V_per_m2": -1.28, "asymmetry": 0.8}}}, "structure": {"cell": {"a": 8.029, "b": 4.637, "c": 8.513, "beta": 108.33}, "sites": [["K", "1a", 0, 0, 0], ["K", "1e", 0.5, 0.5, 0], ["La", "1f", 0, 0.5, 0.5], ["Np", "1g", 0.5, 0, 0.5], ["Te", "2m", 0.2444, 0, 0.72], ["Te", "2n", 0.2654, 0.5, 0.2826]], "relaxed_in": "r²SCAN+rVV10", "starting_structure": "a calculated one from the Alexandria database"}, "ground_state": {"method": "r²SCAN+rVV10", "program": "dft", "energy_above_hull_meV_per_atom": null, "magnetic_order": "ferromagnetic", "kind_of_order_is_decided_in_this_method": false}, "notes_on_the_results": {"notes": ["In 10²¹ V/m², Vzz comes out as +3.96 (asymmetry 0.82) at Np. That isn't given as a value, since the f shell may be partly filled, and this calculation can't be relied on for which of its orbitals are filled.", "Where the asymmetry is near 1, Vzz's sign and axis say little.", "The remaining notes are on the crystal's structure and ground state.", "The magnetic order is undecided, since the lowest states are too close to rank with confidence.", "The gap depends on the order: in r²SCAN+rVV10 and on the same k-points, another state, with opposed spins and no net moment, has a gap that is 0.18 eV wider.", "The f electrons can settle in several states here, and a plain start needn't reach the lowest. So after a first relaxation and search of the magnetic orders, the DFT code searched for it, on coarse settings and with no symmetry imposed. The r²SCAN+rVV10 structure and order were then found again, starting from that search's orbitals, which have less symmetry than the structure that is given, as the final ones may. A lower state may still exist, as in a larger cell. The crystal isn't compared with competing phases, since their orbitals weren't searched in that way. The ground state wasn't run with spin–orbit coupling."]}, "run_times": {"this_property": ["r²SCAN+rVV10 single point with electric field gradients (8 atoms, 128 k-points, spin-polarised): 5.2 min on 4 vCPUs (Intel Xeon)."]}}